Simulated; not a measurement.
{"formula": "TaB2", "space_group": "P6/mmm", "property": "sound speeds, the Debye temperature, and rough estimates of the thermal conductivity", "method": {"name": "Christoffel's equation for sound, starting from the crystal as relaxed in SCAN", "program": "VASP 6.6.1", "run_in": "SCAN", "by_quantity": ["Debye temperature, longitudinal speed of sound, transverse speed of sound: SCAN, from the elastic constants"], "in_general": "The elastic constants, from strained cells in the ground state's own method, give the speeds and the Debye temperature. Cahill's model gives the conductivity of a glass, and Slack's formula a rough one for the crystal, with no scattering calculated and the anharmonicity guessed from Poisson's ratio. In our test on 51 measured crystals, with r²SCAN's elastic constants, Slack's was typically off by a factor of 2.6, either way. The ground state's own program gives the stresses. Our own scripts fit the elastic constants to them, and apply the published formulas."}, "values": {"longitudinal_sound_speed_of_a_polycrystal_in_km/s": 6.86, "shear_sound_speed_of_a_polycrystal_in_km/s": 4.0, "Debye_mean_of_the_sound_speeds_in_km/s": 4.42, "highest_sound_speed_in_any_direction_in_km/s": 7.13, "lowest_sound_speed_in_any_direction_in_km/s": 3.44, "acoustic_impedance_of_a_polycrystal_in_MRayl": 85.2, "Debye_temperature_from_the_elastic_constants_in_K": 632, "least_lattice_thermal_conductivity_at_300_K_by_Cahill's_model_in_W/(m_K)": 1.48, "lattice_thermal_conductivity_at_300_K_by_Slack's_formula_in_W/(m_K)": null}, "structure": {"cell": {"a": 3.071, "c": 3.316}, "sites": [["Ta", "1a", 0, 0, 0], ["B", "2d", "1/3", "2/3", 0.5]], "relaxed_in": "SCAN", "starting_structure": "a measured one from the Crystallography Open Database"}, "notes_on_the_results": {"notes": ["Sound, from the elastic constants by VASP's SCAN: in a polycrystal 6.86 km/s lengthwise and 4.00 in shear, from a bulk modulus of 320 GPa, a shear modulus of 199 GPa and a density of 12.42 g/cm³. Its acoustic impedance is 85.2 MRayl.", "The three waves' speeds in km/s are 7.12, 4.41 and 4.12 along a; 5.93, 4.12 and 4.12 along c. Over all directions they range from 3.44 to 7.13.", "Debye temperature: 632 K, from a mean speed of 4.42 km/s, which is over the single crystal's directions and weights the slowest waves most.", "Cahill's model gives 1.48 W/(m K) at 300 K for the conductivity that its lattice would have as a glass, which is roughly the least that it could have.", "In SCAN it is a metal, whose electrons carry and scatter heat, so Slack's estimate is left out."]}, "run_times": {"this_calculation": ["The learned potential PET-OMat, finite-difference Hessian to precondition DFT's relaxation, 4 runs (3 atoms): 1 to 13 s each on 4 vCPUs (Intel Xeon), summing to 25 s.", "VASP, SCAN relaxation in a fixed cell for the elastic constants, 4 runs (3 atoms, 12,672 k-points): from 53 s (1 step) to 11 min (2 steps) on 16 vCPUs, summing to 21 min.", "Together these used 5.7 vCPU-hours."]}}